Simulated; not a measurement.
{"formula": "BaSrInNbO6", "space_group": "F-43m", "property": "refractive index and optical absorption", "method": {"name": "r²SCAN by independent particles, moved to HSE06's gap, without excitons, local fields, phonons or spin–orbit coupling", "program": "dft", "known_error": "In our tests on 54 crystals with direct gaps over 1.2 eV, it missed the refractive index measured below the gap by 3% on average, while Abbe numbers were about a quarter too high, and absorption near the edge was often only half the measured."}, "notes": ["The onsets share the error of HSE06's gap. In our tests on 35 oxides of early transition metals to which it gave over 4 eV, HSE06's gap was always wider than the measured one, mostly an edge of absorption, by 1.0 eV on average.", "The remaining notes are on the crystal's structure and ground state.", "In a wide-gap oxide of Ti, V, Nb, Ta, Mo or W, the gap in r²SCAN is typically 0 to 15% below the measured edge of absorption, by our tests."], "structure": {"cell": {"a": 8.243}, "sites": [["Ba", "4a", 0, 0, 0], ["Sr", "4b", 0.5, 0.5, 0.5], ["In", "4c", 0.25, 0.25, 0.25], ["Nb", "4d", 0.75, 0.75, 0.75], ["O", "24g", 0.5096, 0.25, 0.25]], "relaxed_in": "r²SCAN", "starting_structure": "a calculated one from the Materials Project"}, "values": {"refractive_index_at_long_wavelengths": 2.04, "electronic_permittivity": 4.15, "refractive_index_at_589_nm": 2.08, "abbe_number": 33, "onset_of_direct_absorption_at_1_per_μm_eV": 5.3, "onset_above_band_gap_eV": 0.12, "onset_of_direct_absorption_at_10_per_μm_eV": 5.57, "direct_absorption_at_589_nm_per_μm": 0, "efficiency_of_an_ideal_solar_cell_0.5_μm_thick_by_direct_absorption_percent": 0.0}, "ground_state": {"method": "r²SCAN", "program": "dft", "energy_above_hull_meV_per_atom": 23, "magnetic_order": "none"}, "notes_on_the_results": {"notes": ["Every transition is moved up by 1.08 eV, which makes the least direct gap 5.24 eV, as in HSE06. The band gap in HSE06 is 5.18 eV, and without phonons nothing is absorbed between the two.", "The transition across r²SCAN's least direct gap, at X, is forbidden or nearly so: its Kane energy 2|p|²/m is under 0.01 eV. The first transition at that point whose mean Kane energy is 1 eV or more lies 0.84 eV higher.", "Up to 12 eV, the mean ε₂, smoothed, has peaks of 6.2 at 6.4 eV, 5.3 at 7.4 eV, 4.4 at 9.1 eV and 4.9 at 10.8 eV."]}, "run_times": {"this_property": ["HSE06 single point (10 atoms, 4×4×4 k-mesh): 6 s on 16 vCPUs (AMD EPYC).", "r²SCAN single point with independent-particle optics, 2 runs (10 atoms, 5×5×5 k-mesh): 11 s (1 k-point for the optics, 33 empty bands) and 89 s (46 empty bands) on 4 vCPUs (AMD EPYC).", "Together these used 8.3 vCPU-minutes."]}}